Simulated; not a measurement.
{"formula": "KCrP2Se2S5", "space_group": "C2", "property": "Bader charges", "method": {"name": "r²SCAN+rVV10, with Bader's analysis of the density", "program": "our DFT code", "known_error": "In our tests on over 100 crystals, our DFT code's and VASP's mean charges of an element differed by 0.01 e in the median, and by about 0.3 e at most, in perchlorates, where our DFT code's match a calculation with all the electrons."}, "notes": ["Sites are numbered by element in the order of the structure's list, and are given only where an element's atoms differ by 0.05 e or more.", "A Bader charge is not an oxidation state: in a salt it's usually smaller, and in an alloy it also counts how the atoms share the space.", "Our own script averages the atoms' charges, and gives any maximum of the density on a bond between two like atoms of a non-metal or metalloid to those atoms.", "The remaining notes are on the crystal's structure and ground state.", "Without a U, the gap in r²SCAN+rVV10 of a compound with moments on an open d shell can be several times too narrow.", "r²SCAN+rVV10 can choose the wrong magnetic order, or give one to a crystal that really has none."], "structure": {"cell": {"a": 8.67, "b": 9.684, "c": 6.372, "beta": 100.77}, "sites": [["K", "2a", 0, 0, 0], ["Cr", "2b", 0, 0.4454, 0.5], ["P", "4c", 0.2027, 0.7879, 0.5789], ["Se", "4c", 0.1894, 0.2675, 0.7024], ["S", "2b", 0, 0.9179, 0.5], ["S", "4c", 0.1532, 0.4162, 0.2241], ["S", "4c", 0.1534, 0.6164, 0.7331]], "relaxed_in": "r²SCAN+rVV10", "starting_structure": "a calculated one from the Open Quantum Materials Database"}, "values": {"mean_charges_e": {"K": 0.87, "Cr": 1.36, "P": 1.29, "Se": -0.45, "S": -0.78}, "charges_of_unlike_sites_e": {"S1": -0.64, "S2": -0.8, "S3": -0.84}, "mean_basin_volumes_Å3": {"K": 22.9, "Cr": 10.2, "P": 11.4, "Se": 32.6, "S": 28.3}}, "ground_state": {"method": "r²SCAN+rVV10", "program": "our DFT code", "energy_above_hull_meV_per_atom": 2, "magnetic_order": "antiferromagnetic"}, "run_times": {"this_property": ["Our DFT code, r²SCAN+rVV10 single point with Bader charges (22 atoms, 80 k-points, spin-polarised): 68 s on 16 vCPUs (Intel Xeon)."]}}